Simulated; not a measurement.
{"formula": "La2Cu3Ge", "space_group": "Fmmm", "property": "relaxed structure and formation energy", "method": {"name": "r²SCAN", "program": "dft", "known_error": "On alloys and other crystals with few anions or none in our tests, it missed measured formation enthalpies by 0.05 eV per atom and volumes by 1.5% on average. Its competing phases and elements may have used any of our builds. Put on one zero, their energies agreed within 0.13 meV per atom in nine of ten, but about one magnetic run in fifty ended in another state."}, "notes": ["A learned potential took the relaxation's first steps, and DFT finished it. No distortion of lower symmetry was looked for, except any that an order of spins or orbitals brings, so the crystal may be unstable against one.", "The hull is built from a list of measured and predicted phases of these elements, in the same method. Most of those were relaxed by a learned potential and then loosely by DFT, which in a few left the potential's cell as it was.", "In our tests the cohesive energies of 22 transition metals missed by 0.4 eV per atom on average, and a compound carries its elements' errors in proportion.", "The states at the Fermi level are averaged over about 0.1 eV.", "A label such as La1 counts that element's sites, in the structure's order.", "The formation energy is relative to double hcp La, fcc Cu and diamond Ge.", "Our list of phases has no other structure of this formula, so none was compared."], "values": {"formation_energy_eV_per_atom": -0.424, "energy_above_hull_meV_per_atom": 45, "cohesive_energy_eV_per_atom": 4.33, "band_gap_eV": 0.0, "states_at_fermi_level_per_eV_per_atom": 0.63, "unenhanced_sommerfeld_coefficient_mJ_per_K2_per_mol_of_atoms": 1.47, "density_g_per_cm3": 6.96, "volume_Å3_per_atom": 21.51, "magnetic_order": "none", "dimensions_of_bonding": 3, "is_polar": false, "nearest_neighbours_Å": {"Cu–Ge": 2.46, "La–Cu": 3.14}, "neighbours": {"La1": "8 Cu (4 at 3.18 and 4 at 3.19 Å), 4 Ge at 3.21 Å and 2 La at 4.01 Å", "La2": "10 Cu (2 at 3.14, 4 at 3.15 and 4 at 3.26 Å), 2 Ge at 3.23 Å and 1 La at 3.81 Å", "Cu1": "1 Ge at 2.49 Å, 2 Cu at 2.51 Å and 6 La (2 at 3.14 and 4 at 3.19 Å)", "Cu2": "1 Ge at 2.46 Å, 2 Cu at 2.49 and 2.51 Å and 6 La (2 at 3.15, 2 at 3.18 and 2 at 3.26 Å)", "Ge": "3 Cu (2 at 2.46 and 1 at 2.49 Å) and 6 La (4 at 3.21 and 2 at 3.23 Å)"}, "lowest_mixture_of_other_formulas": [{"formula": "LaCu2", "space_group": "P6/mmm", "share_of_atoms": 0.5, "formation_energy_eV_per_atom": -0.195, "structure_is_from": "the Materials Project"}, {"formula": "LaCuGe", "space_group": "P6_3/mmc", "share_of_atoms": 0.5, "formation_energy_eV_per_atom": -0.743, "structure_is_by_analogy": true}], "energy_above_that_mixture_meV_per_atom": 45}, "structure": {"cell": {"a": 8.022, "b": 8.666, "c": 14.849}, "sites": [["La", "8f", 0.25, 0.25, 0.25], ["La", "8g", 0.2372, 0, 0], ["Cu", "8i", 0, 0, 0.1678], ["Cu", "16m", 0, 0.2484, 0.4162], ["Ge", "8i", 0, 0, 0.3355]], "relaxed_in": "r²SCAN", "before_relaxation": {"source": "a calculated one from the Alexandria database", "space_group": "Fmmm", "cell": {"a": 7.902, "b": 8.74, "c": 15.068}, "sites": [["La", "8f", 0.25, 0.25, 0.25], ["La", "8g", 0.2384, 0, 0], ["Cu", "8i", 0, 0, 0.168], ["Cu", "16m", 0, 0.248, 0.4163], ["Ge", "8i", 0, 0, 0.3354]]}}, "notes_on_the_results": {"notes": ["The relaxed crystal is itself among the listed phases, one from Alexandria.", "No lower state came from starting with parallel or opposed spins."]}, "run_times": {"relaxation_and_ground_state": ["The learned potential PET-MAD, first guess at the structure, which DFT may not use (12 atoms): 11 s on 4 vCPUs (Intel Xeon).", "r²SCAN single point, 6 runs (12 atoms): from 15 s (128 k-points, light settings) to 36 s (128 k-points, spin-polarised, light settings) on 4 vCPUs, summing to 2.3 min.", "r²SCAN single point, 5 runs: from 12 s (12 atoms, 128 k-points, spin-polarised, light settings) to 21 s (24 atoms, 64 k-points, spin-polarised, light settings) on 16 vCPUs (AMD EPYC), summing to 85 s.", "r²SCAN relaxation (12 atoms, 189 k-points, 5 steps): 16 s on 16 vCPUs (AMD EPYC).", "r²SCAN single point with band energies (12 atoms, 192 k-points, bands at 160 k-points): 15 s on 16 vCPUs (AMD EPYC).", "Together these used 41 vCPU-minutes."]}}